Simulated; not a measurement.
{"material": "amorphous Si₆₄B₂₂Zr₁₄ oxide", "family": "silicate glasses and oxynitrides", "design": {"base": "Si", "second": "B", "second_percent": 22, "third": "Zr", "third_percent": 14, "fourth": null, "fourth_percent": 0, "nitrogen": 0}, "nominal_atomic_percent": {"B": 7.61, "O": 65.4, "Si": 22.15, "Zr": 4.84}, "method": "One cell of this glass, which learned potentials quenched from the melt and DFT then relaxed. One cell's values scatter about the glass's. Springs kept the hot anions from pairing. So fast a quench leaves more disorder than a real glass has, and the composition may really crystallise or unmix. VASP then calculated the cells in r²SCAN+rVV10 at one k-point, without spin. A cell counts as relaxed if no force is over 0.15 eV/Å. A learned potential proposes how the ions follow a strain or a field, and directions in which it slides are pinned. That can leave one cell's modulus a fifth too high. The moduli are Voigt's averages, an upper bound. Neighbours are counted within 1.32 times the cation's usual distance to its three nearest anions, and their means are over the cations. The mean bond length averages each kind of bond's median. The formation energy is from the elements' crystals and molecules, whose runs had their own cutoff and k-meshes, with no correction. The electrons' responses are plain r²SCAN's. The spectrum is of independent electrons on a finer mesh, with the empty bands raised by HSE06's shift. Tauc's line is fitted where α is 30,000 to 200,000 per cm, and no gap is given where it ends well below the cells' lowest transitions. The index is at 633 nm, from ε∞ in a finite field, with that spectrum's dispersion.", "check_against_measurements": {"summary": "Against measurements on dense films and bulk glasses of oxides and oxynitrides, this method's mean error, and its root-mean-square error in a change, were: density 1% low and 5% (45 cases); Young's modulus 18% low and 21% (29 cases); index 1% high and 3% (34 cases); dielectric constant κ 3% low and 37% (76 cases); Tauc gap 13% low and 23% (31 cases, and 1 with no value). Over amorphous materials of all sorts, they were 1% high and 2% for 50 bond lengths, and 1% high and 13% for 53 coordination numbers. No formation energy or thermal conductivity was compared.", "properties": {"density": {"bar": "met", "least_change_taken_as_resolved": "12%"}, "Young's modulus": {"bar": "missed, with an error in a change of 21% (23% among films), against a bar of 11% and 64% for predicting no change", "least_change_taken_as_resolved": "26%"}, "refractive index": {"bar": "missed, with an error in a change of 4.1% among films, against a bar of 3.5% and 19% for predicting no change", "least_change_taken_as_resolved": "7%"}, "dielectric constant κ": {"bar": "missed, with an error in a change of 37% (45% among films), against a bar of 15% and 90% for predicting no change", "least_change_taken_as_resolved": "45%"}, "Tauc gap": {"bar": "missed, with an error in a change of 23%, against a bar of 9% and 39% for predicting no change", "least_change_taken_as_resolved": "26%"}, "mean bond length": {"bar": "missed, with an error in a change of 2.7% among films, against a bar of 2% and 22% for predicting no change", "least_change_taken_as_resolved": "4%"}, "mean coordination number": {"bar": "missed, with an error in a change of 13% (15% among films), against a bar of 10% and 69% for predicting no change", "least_change_taken_as_resolved": "17%"}}}, "atoms_in_the_cell": {"B": 8, "O": 68, "Si": 23, "Zr": 5}, "density_g_per_cm3": 2.812, "youngs_modulus_gpa": 80.106, "mean_coordination": 4.111, "mean_bond_length_angstrom": 1.674, "formation_energy_ev_per_atom": -2.967, "static_dielectric_constant": 5.911, "refractive_index": 1.61, "tauc_gap_ev": 5.685, "bulk_modulus_gpa": 44.3, "shear_modulus_gpa": 33.416, "electronic_dielectric_constant": 2.552, "hse06_gap_between_levels_at_gamma_ev": 5.276, "failures": [], "structure_from_the_learned_potential": {"cubic_cell_side_angstrom": 11.099, "positions_angstrom": {"B": [[1.709, 10.519, 2.873], [7.629, 3.04, 4.112], [0.892, 7.143, 10.9], [10.564, 2.817, 6.429], [4.737, 6.465, 7.795], [7.437, 6.931, 1.582], [3.153, 2.98, 6.313], [5.48, 2.235, 0.588]], "O": [[0.886, 3.489, 0.569], [4.343, 5.418, 0.331], [1.069, 5.549, 5.272], [10.467, 5.0, 2.072], [10.918, 8.595, 7.553], [10.446, 2.375, 9.75], [4.167, 6.643, 6.56], [2.247, 9.275, 3.047], [4.294, 7.977, 10.758], [2.409, 1.958, 5.73], [4.235, 1.958, 0.157], [7.972, 2.803, 9.147], [5.746, 3.36, 1.34], [10.855, 6.311, 10.881], [10.242, 0.181, 3.98], [10.749, 2.676, 5.071], [9.864, 1.864, 7.07], [6.528, 4.661, 10.331], [11.085, 3.921, 7.076], [3.933, 6.249, 8.875], [1.132, 6.252, 7.791], [0.584, 10.614, 2.081], [10.73, 2.359, 2.539], [2.411, 8.624, 7.761], [8.638, 9.403, 3.36], [10.918, 8.6, 3.364], [0.829, 8.148, 0.987], [4.922, 10.558, 10.385], [8.429, 5.484, 8.85], [2.162, 0.502, 3.55], [3.056, 0.105, 8.249], [2.596, 4.096, 6.834], [10.166, 10.72, 9.756], [6.839, 9.274, 5.225], [8.455, 2.006, 3.864], [1.595, 4.075, 3.087], [6.307, 2.774, 4.377], [4.881, 9.579, 7.336], [4.521, 2.8, 6.284], [1.675, 6.685, 2.98], [6.52, 1.398, 0.249], [8.097, 4.324, 4.16], [6.1, 6.511, 7.948], [9.354, 8.457, 5.63], [8.128, 5.803, 6.351], [2.057, 2.598, 9.464], [4.395, 9.627, 1.718], [0.795, 8.167, 9.795], [6.701, 10.591, 2.624], [3.505, 5.451, 4.301], [7.004, 8.205, 1.866], [5.922, 5.571, 4.965], [7.053, 0.156, 9.013], [1.127, 0.928, 10.991], [4.542, 0.72, 4.56], [6.568, 5.874, 1.647], [8.228, 7.974, 7.916], [4.709, 7.863, 4.203], [6.437, 0.944, 6.32], [7.356, 10.01, 0.173], [2.56, 10.072, 10.927], [9.005, 4.398, 0.014], [9.47, 10.063, 1.404], [7.901, 6.994, 4.065], [2.111, 6.447, 10.829], [2.825, 10.35, 5.805], [8.816, 10.374, 7.331], [8.729, 6.792, 1.184]], "Si": [[1.189, 4.962, 6.78], [5.807, 4.833, 0.661], [1.071, 7.83, 8.205], [4.029, 9.463, 0.167], [8.019, 4.244, 9.83], [7.509, 5.647, 4.873], [7.699, 6.416, 7.785], [10.201, 10.018, 2.928], [9.776, 5.624, 0.734], [2.91, 0.625, 4.973], [1.145, 8.11, 2.591], [3.292, 9.909, 7.334], [0.766, 2.465, 10.429], [6.479, 0.001, 10.524], [7.784, 9.691, 1.735], [9.405, 8.877, 7.18], [10.066, 1.794, 3.898], [3.656, 6.501, 10.458], [1.946, 5.412, 3.92], [4.576, 6.451, 4.99], [8.142, 8.499, 4.605], [0.37, 3.722, 2.075], [5.501, 1.855, 5.393]], "Zr": [[3.023, 0.936, 10.057], [0.312, 10.093, 11.04], [9.17, 1.202, 8.781], [6.718, 10.317, 7.149], [5.209, 9.667, 3.486]]}}, "structure_relaxed_by_dft": {"cubic_cell_side_angstrom": 11.036, "positions_angstrom": {"B": [[1.751, 10.489, 2.83], [7.591, 2.97, 4.09], [0.831, 7.112, 10.825], [10.432, 2.867, 6.35], [4.759, 6.393, 7.773], [7.263, 6.896, 1.715], [3.115, 2.992, 6.294], [5.478, 2.149, 0.63]], "O": [[0.822, 3.533, 0.533], [4.208, 5.321, 0.405], [1.072, 5.553, 5.207], [10.376, 5.014, 2.119], [10.979, 8.727, 7.443], [10.394, 2.447, 9.581], [4.171, 6.544, 6.543], [2.305, 9.248, 3.011], [4.181, 7.867, 10.668], [2.379, 1.964, 5.717], [4.212, 1.879, 0.241], [7.831, 2.79, 9.192], [5.766, 3.293, 1.353], [10.675, 6.355, 10.876], [10.236, 0.155, 3.965], [10.704, 2.666, 5.011], [9.637, 1.964, 6.96], [6.437, 4.729, 10.338], [10.954, 3.966, 6.999], [3.981, 6.07, 8.846], [1.083, 6.272, 7.725], [0.619, 10.561, 2.035], [10.629, 2.34, 2.477], [2.492, 8.562, 7.797], [8.645, 9.297, 3.31], [10.927, 8.531, 3.33], [0.899, 8.107, 0.963], [4.898, 10.431, 10.235], [8.379, 5.446, 8.861], [2.17, 0.544, 3.507], [3.04, 0.15, 8.173], [2.539, 4.097, 6.822], [10.06, 10.718, 9.67], [6.852, 9.16, 5.173], [8.397, 1.919, 3.835], [1.578, 4.03, 3.046], [6.258, 2.75, 4.32], [4.861, 9.574, 7.194], [4.49, 2.839, 6.264], [1.796, 6.641, 2.934], [6.498, 1.291, 0.261], [8.117, 4.236, 4.182], [6.119, 6.588, 7.916], [9.375, 8.362, 5.591], [8.139, 5.775, 6.356], [2.086, 2.652, 9.408], [4.381, 9.562, 1.623], [0.714, 8.147, 9.724], [6.708, 10.592, 2.603], [3.525, 5.297, 4.295], [6.84, 8.197, 2.03], [5.948, 5.482, 4.976], [7.046, 0.102, 8.946], [1.089, 0.969, 10.876], [4.511, 0.713, 4.612], [6.386, 5.852, 1.761], [8.336, 7.932, 7.918], [4.681, 7.721, 4.173], [6.449, 1.022, 6.318], [7.296, 9.817, 0.165], [2.517, 10.04, 10.812], [8.882, 4.384, 0.115], [9.436, 10.03, 1.376], [7.921, 6.889, 4.029], [2.003, 6.345, 10.649], [2.699, 10.285, 5.772], [8.792, 10.352, 7.204], [8.546, 6.787, 1.265]], "Si": [[1.154, 4.974, 6.725], [5.696, 4.79, 0.732], [1.087, 7.842, 8.147], [3.969, 9.377, 0.087], [7.914, 4.241, 9.851], [7.532, 5.564, 4.881], [7.715, 6.413, 7.783], [10.204, 9.949, 2.895], [9.632, 5.641, 0.809], [2.881, 0.63, 4.955], [1.228, 8.057, 2.56], [3.271, 9.879, 7.269], [0.751, 2.518, 10.318], [6.455, 10.947, 10.443], [7.758, 9.653, 1.745], [9.433, 8.873, 7.117], [10.014, 1.764, 3.858], [3.574, 6.37, 10.386], [1.973, 5.351, 3.878], [4.58, 6.32, 4.982], [8.164, 8.396, 4.569], [0.331, 3.718, 2.052], [5.458, 1.872, 5.379]], "Zr": [[3.012, 0.969, 9.986], [0.284, 10.068, 10.941], [9.07, 1.255, 8.699], [6.703, 10.283, 7.034], [5.269, 9.443, 3.339]]}}, "run_times": ["melt and quench on the learned potential PET-MAD-S 1.6 (with VASP's single points, to correct its pressure), 6 runs (101 to 104 atoms): 13,576 to 14,102 s each on 4 vCPUs (AMD EPYC).", "r²SCAN+rVV10 relaxation in VASP, 6 runs (101 to 104 atoms): 269 to 1,560 s each on 16 vCPUs (AMD EPYC, Intel Xeon).", "r²SCAN response to a field in VASP, 4 runs (101 to 104 atoms): 1,047 to 2,501 s each on 16 vCPUs (AMD EPYC, Intel Xeon).", "r²SCAN+rVV10 force constants in VASP, 4 runs (101 to 104 atoms): 451 to 738 s each on 16 vCPUs (AMD EPYC).", "r²SCAN+rVV10 elastic constants in VASP, 6 runs (101 to 104 atoms): 928 to 1,678 s each on 16 vCPUs (AMD EPYC).", "HSE06 levels in VASP, 4 runs (101 to 104 atoms): 135 to 225 s each on 16 vCPUs (AMD EPYC, Intel Xeon).", "r²SCAN optical spectrum in VASP, 4 runs (101 to 104 atoms): 494 to 738 s each on 16 vCPUs (AMD EPYC, Intel Xeon).", "r²SCAN response to a field in VASP (again, by damped steps, as the Born charges had missed their sum rule), 2 runs (104 atoms): 2,447 to 2,686 s each on 16 vCPUs (AMD EPYC)."]}